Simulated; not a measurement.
{"material": "amorphous Ta₈₅La₁₅ oxide", "family": "optical oxide films and glasses", "design": {"base": "Ta", "second": "La", "second_percent": 15, "third": null, "third_percent": 0, "fourth": null, "fourth_percent": 0}, "nominal_atomic_percent": {"La": 4.48, "O": 70.15, "Ta": 25.37}, "method": "One cell of this glass, which learned potentials quenched from the melt and DFT then relaxed. One cell's values scatter about the glass's. Springs kept the hot anions from pairing. So fast a quench leaves more disorder than a real glass has, and the composition may really crystallise or unmix. VASP then calculated the cells in r²SCAN+rVV10 at one k-point, without spin. A cell counts as relaxed if no force is over 0.15 eV/Å. A learned potential proposes how the ions follow a strain or a field, and directions in which it slides are pinned. That can leave one cell's modulus a fifth too high. The moduli are Voigt's averages, an upper bound. Neighbours are counted within 1.32 times the cation's usual distance to its three nearest anions, and their means are over the cations. The mean bond length averages each kind of bond's median. The formation energy is from the elements' crystals and molecules, whose runs had their own cutoff and k-meshes, with no correction. The electrons' responses are plain r²SCAN's. The spectrum is of independent electrons on a finer mesh, with the empty bands raised by HSE06's shift. Tauc's line is fitted where α is 30,000 to 200,000 per cm, and no gap is given where it ends well below the cells' lowest transitions. The index is at 633 nm, from ε∞ in a finite field, with that spectrum's dispersion.", "check_against_measurements": {"summary": "Against measurements on dense films and bulk glasses of oxides and oxynitrides, this method's mean error, and its root-mean-square error in a change, were: density 1% low and 5% (45 cases); Young's modulus 18% low and 21% (29 cases); index 1% high and 3% (34 cases); dielectric constant κ 3% low and 37% (76 cases); Tauc gap 13% low and 23% (31 cases, and 1 with no value). Over amorphous materials of all sorts, they were 1% high and 2% for 50 bond lengths, and 1% high and 13% for 53 coordination numbers. No formation energy or thermal conductivity was compared.", "properties": {"density": {"bar": "met", "least_change_taken_as_resolved": "12%"}, "Young's modulus": {"bar": "missed, with an error in a change of 21% (23% among films), against a bar of 11% and 64% for predicting no change", "least_change_taken_as_resolved": "26%"}, "refractive index": {"bar": "missed, with an error in a change of 4.1% among films, against a bar of 3.5% and 19% for predicting no change", "least_change_taken_as_resolved": "7%"}, "dielectric constant κ": {"bar": "missed, with an error in a change of 37% (45% among films), against a bar of 15% and 90% for predicting no change", "least_change_taken_as_resolved": "57%"}, "Tauc gap": {"bar": "missed, with an error in a change of 23%, against a bar of 9% and 39% for predicting no change", "least_change_taken_as_resolved": "26%"}, "mean bond length": {"bar": "missed, with an error in a change of 2.7% among films, against a bar of 2% and 22% for predicting no change", "least_change_taken_as_resolved": "4%"}, "mean coordination number": {"bar": "missed, with an error in a change of 13% (15% among films), against a bar of 10% and 69% for predicting no change", "least_change_taken_as_resolved": "17%"}}}, "atoms_in_the_cell": {"La": 4, "O": 71, "Ta": 26}, "density_g_per_cm3": 6.789, "youngs_modulus_gpa": 81.019, "mean_coordination": 5.7, "mean_bond_length_angstrom": 2.039, "formation_energy_ev_per_atom": -3.095, "static_dielectric_constant": 16.529, "refractive_index": 2.004, "tauc_gap_ev": 4.702, "bulk_modulus_gpa": 65.768, "shear_modulus_gpa": 31.289, "electronic_dielectric_constant": 3.863, "hse06_gap_between_levels_at_gamma_ev": 4.753, "failures": [], "structure_from_the_learned_potential": {"cubic_cell_side_angstrom": 11.599, "positions_angstrom": {"La": [[4.832, 0.105, 2.811], [1.092, 5.643, 2.178], [9.228, 0.753, 7.849], [5.821, 5.948, 5.769]], "O": [[3.224, 0.598, 11.053], [6.929, 5.799, 11.494], [6.389, 10.062, 2.532], [4.097, 7.537, 6.062], [10.689, 6.145, 3.157], [1.856, 3.7, 3.42], [4.043, 2.295, 1.507], [1.807, 7.683, 3.014], [8.587, 8.009, 2.831], [7.753, 2.616, 8.647], [5.287, 2.205, 9.416], [3.476, 5.084, 1.79], [8.515, 7.788, 11.136], [2.652, 0.51, 7.276], [1.192, 9.349, 7.654], [1.026, 10.461, 10.089], [7.137, 3.921, 6.415], [8.744, 3.477, 3.745], [5.898, 3.502, 0.016], [4.372, 11.44, 5.355], [6.028, 0.93, 0.034], [5.235, 10.412, 10.176], [7.807, 7.592, 8.069], [5.918, 7.88, 9.847], [9.783, 9.136, 7.873], [11.403, 7.301, 8.351], [8.713, 1.811, 5.509], [0.672, 0.087, 0.861], [0.516, 10.305, 3.518], [0.52, 0.739, 5.482], [5.746, 4.319, 2.52], [6.558, 1.274, 3.669], [2.2, 2.687, 5.9], [11.345, 11.312, 7.911], [9.802, 3.007, 7.44], [0.133, 1.593, 3.065], [8.247, 0.999, 10.441], [5.207, 2.269, 6.775], [1.569, 5.562, 9.515], [11.11, 8.226, 10.583], [5.637, 7.167, 1.657], [4.615, 4.69, 8.153], [10.756, 7.079, 5.695], [9.392, 6.155, 9.438], [3.561, 7.153, 8.919], [11.578, 5.866, 0.216], [4.252, 5.873, 11.088], [9.308, 5.295, 7.124], [8.557, 10.887, 6.21], [2.192, 9.869, 5.413], [10.997, 3.638, 5.157], [8.593, 8.132, 5.812], [4.273, 4.667, 4.686], [7.157, 5.01, 8.922], [8.355, 5.61, 4.792], [10.398, 9.907, 1.413], [3.268, 3.547, 10.483], [4.091, 9.316, 3.904], [7.49, 10.621, 8.68], [8.246, 2.117, 1.585], [3.854, 1.968, 4.057], [3.908, 9.653, 7.878], [10.0, 10.469, 10.067], [6.271, 7.642, 4.341], [3.06, 9.154, 10.959], [8.723, 3.686, 10.772], [10.916, 4.262, 9.501], [2.723, 10.331, 1.835], [7.819, 10.108, 0.094], [9.435, 0.178, 3.094], [6.074, 9.492, 6.302]], "Ta": [[7.451, 6.772, 9.943], [7.8, 9.474, 7.024], [6.078, 3.34, 8.138], [8.959, 3.768, 5.667], [11.193, 11.45, 2.428], [3.758, 1.512, 5.946], [6.926, 11.132, 10.479], [9.475, 6.954, 4.225], [9.102, 4.151, 8.854], [3.426, 5.351, 9.526], [8.318, 1.648, 3.583], [4.203, 9.329, 5.966], [6.719, 8.29, 2.734], [1.221, 11.093, 6.715], [0.775, 2.57, 4.619], [4.253, 8.833, 9.534], [9.648, 9.296, 11.438], [11.391, 6.028, 10.02], [2.256, 9.36, 3.436], [5.407, 5.391, 0.983], [4.337, 2.213, 11.217], [2.114, 10.805, 11.532], [7.583, 2.435, 11.533], [11.422, 9.4, 8.924], [9.753, 7.175, 7.316], [3.937, 3.75, 3.14]]}}, "structure_relaxed_by_dft": {"cubic_cell_side_angstrom": 11.609, "positions_angstrom": {"La": [[4.838, 0.101, 2.824], [1.095, 5.649, 2.166], [9.248, 0.751, 7.868], [5.789, 5.93, 5.739]], "O": [[3.208, 0.625, 11.067], [6.936, 5.814, 11.49], [6.438, 10.105, 2.581], [4.107, 7.559, 6.033], [10.726, 6.169, 3.189], [1.869, 3.73, 3.428], [4.062, 2.311, 1.519], [1.854, 7.68, 2.984], [8.594, 7.988, 2.796], [7.787, 2.62, 8.623], [5.348, 2.217, 9.468], [3.493, 5.083, 1.786], [8.504, 7.829, 11.086], [2.636, 0.511, 7.292], [1.196, 9.334, 7.648], [1.049, 10.454, 10.083], [7.129, 3.926, 6.413], [8.741, 3.476, 3.743], [5.908, 3.515, 0.06], [4.377, 11.454, 5.379], [6.017, 0.921, 0.056], [5.202, 10.437, 10.162], [7.803, 7.577, 8.034], [5.905, 7.886, 9.817], [9.776, 9.12, 7.909], [11.41, 7.306, 8.372], [8.679, 1.814, 5.528], [0.669, 0.054, 0.857], [0.521, 10.287, 3.513], [0.528, 0.748, 5.487], [5.75, 4.346, 2.543], [6.525, 1.335, 3.673], [2.188, 2.702, 5.933], [11.354, 11.285, 7.909], [9.836, 3.013, 7.437], [0.206, 1.571, 3.059], [8.212, 0.998, 10.417], [5.189, 2.257, 6.822], [1.569, 5.623, 9.638], [11.104, 8.244, 10.599], [5.639, 7.188, 1.65], [4.638, 4.697, 8.174], [10.768, 7.069, 5.718], [9.387, 6.165, 9.435], [3.542, 7.166, 8.906], [11.497, 5.904, 0.254], [4.279, 5.888, 11.084], [9.297, 5.283, 7.131], [8.625, 10.886, 6.229], [2.208, 9.881, 5.403], [10.995, 3.622, 5.141], [8.636, 8.154, 5.798], [4.291, 4.56, 4.728], [7.172, 5.003, 8.92], [8.395, 5.603, 4.803], [10.364, 9.935, 1.423], [3.285, 3.55, 10.479], [4.122, 9.349, 3.899], [7.497, 10.596, 8.682], [8.269, 2.085, 1.58], [3.769, 1.931, 4.05], [3.896, 9.666, 7.872], [10.017, 10.512, 10.083], [6.31, 7.646, 4.338], [3.071, 9.14, 11.002], [8.719, 3.678, 10.778], [10.931, 4.282, 9.524], [2.741, 10.351, 1.832], [7.797, 10.125, 0.098], [9.461, 0.188, 3.148], [6.1, 9.515, 6.298]], "Ta": [[7.442, 6.776, 9.931], [7.826, 9.478, 7.033], [6.106, 3.358, 8.134], [8.974, 3.769, 5.672], [11.202, 11.452, 2.44], [3.742, 1.521, 5.962], [6.906, 11.142, 10.476], [9.48, 6.977, 4.229], [9.129, 4.153, 8.866], [3.429, 5.364, 9.541], [8.305, 1.648, 3.596], [4.231, 9.363, 5.966], [6.73, 8.315, 2.724], [1.229, 11.085, 6.702], [0.792, 2.574, 4.619], [4.234, 8.841, 9.536], [9.638, 9.329, 11.439], [11.376, 6.067, 10.059], [2.277, 9.365, 3.428], [5.418, 5.404, 0.992], [4.354, 2.21, 11.222], [2.121, 10.809, 11.541], [7.573, 2.434, 11.55], [11.435, 9.408, 8.922], [9.758, 7.171, 7.325], [3.941, 3.716, 3.126]]}}, "run_times": ["melt and quench on the learned potential PET-MAD-S 1.6 (with VASP's single points, to correct its pressure), 4 runs (100 to 101 atoms): 5,688 to 10,091 s each on 4 vCPUs (AMD EPYC, Intel Xeon).", "r²SCAN+rVV10 relaxation in VASP, 6 runs (100 to 101 atoms): 851 to 6,715 s each on 16 vCPUs (AMD EPYC, Intel Xeon).", "r²SCAN response to a field in VASP, 4 runs (100 to 101 atoms): 1,628 to 6,869 s each on 16 vCPUs (AMD EPYC, Intel Xeon).", "r²SCAN+rVV10 force constants in VASP, 4 runs (100 to 101 atoms): 1,047 to 2,248 s each on 16 vCPUs (AMD EPYC).", "r²SCAN+rVV10 elastic constants in VASP, 6 runs (100 to 101 atoms): 1,210 to 2,556 s each on 16 vCPUs (AMD EPYC, Intel Xeon).", "HSE06 levels in VASP, 4 runs (100 to 101 atoms): 325 to 494 s each on 16 vCPUs (AMD EPYC, Intel Xeon).", "r²SCAN optical spectrum in VASP, 4 runs (100 to 101 atoms): 743 to 1,425 s each on 16 vCPUs (AMD EPYC, Intel Xeon).", "melt and quench on the learned potential PET-MAD-S 1.6, 2 runs (101 atoms): 6,005 to 7,273 s each on 4 vCPUs (Intel Xeon).", "r²SCAN response to a field in VASP (again, by damped steps, as the Born charges had missed their sum rule) (101 atoms): 7,152 s on 16 vCPUs (AMD EPYC)."]}